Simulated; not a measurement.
{"formula": "Ag2InSiTe4", "space_group": "Fmm2", "property": "relaxed structure and formation energy", "method": {"name": "r²SCAN+rVV10", "program": "dft"}, "notes": ["A learned potential took the relaxation's first steps, and DFT finished it. No distortion of lower symmetry was looked for, except any that an order of spins or orbitals brings, so the crystal may be unstable against one.", "The values with spin–orbit coupling rest on a further run, with no atom moved. All the others leave it out.", "The hull is built from a list of measured and predicted phases of these elements, in the same method. Most of those were relaxed by a learned potential and then loosely by DFT, which in a few left the potential's cell as it was.", "In our tests the cohesive energies of 22 transition metals missed by 0.4 eV per atom on average, and a compound carries its elements' errors in proportion.", "The states at the Fermi level are averaged over about 0.1 eV.", "A label such as Te1 counts that element's sites, in the structure's order.", "The formation energy is relative to fcc Ag, fcc In, diamond Si and trigonal Te.", "Our list of phases has no other structure of this formula, so none was compared."], "structure": {"cell": {"a": 8.727, "b": 9.669, "c": 11.945}, "sites": [["Ag", "8b", 0.25, 0.25, 0], ["In", "4a", 0, 0, 0.2359], ["Si", "4a", 0, 0, 0.759], ["Te", "8c", 0, 0.2199, 0.6432], ["Te", "8d", 0.2317, 0, 0.8893]], "relaxed_in": "r²SCAN+rVV10", "before_relaxation": {"source": "a calculated one from the Alexandria database", "space_group": "Fmm2", "cell": {"a": 9.032, "b": 9.682, "c": 12.159}, "sites": [["Ag", "8b", 0.25, 0.25, 0], ["In", "4a", 0, 0, 0.2368], ["Si", "4a", 0, 0, 0.756], ["Te", "8c", 0, 0.2177, 0.636], ["Te", "8d", 0.2271, 0, 0.8843]]}}, "values": {"formation_energy_eV_per_atom": -0.11, "energy_above_hull_meV_per_atom": 106, "cohesive_energy_eV_per_atom": 3.09, "band_gap_eV": 0.0, "states_at_fermi_level_per_eV_per_atom": 0.19, "unenhanced_sommerfeld_coefficient_mJ_per_K2_per_mol_of_atoms": 0.44, "density_g_per_cm3": 5.73, "volume_Å3_per_atom": 31.5, "magnetic_order": "none", "formation_energy_with_spin_orbit_eV_per_atom": -0.103, "band_gap_with_spin_orbit_eV": 0.0, "states_at_fermi_level_with_spin_orbit_per_eV_per_atom": 0.19, "dimensions_of_bonding": 3, "is_polar": true, "nearest_neighbours_Å": {"Si–Te": 2.54, "Ag–Te": 2.76, "In–Te": 2.93}, "neighbours": {"Ag": "4 Te (2 at 2.76 and 2 at 2.79 Å) [AgTe₄ tetrahedron, angles 104 to 123°]", "In": "4 Te (2 at 2.93 and 2 at 2.97 Å) [InTe₄, with angles of 103, 104 and 136°]", "Si": "4 Te (2 at 2.54 and 2 at 2.55 Å) [SiTe₄ tetrahedron, angles 105 to 114°]", "Te1": "1 Si at 2.54 Å, 2 Ag at 2.79 Å and 1 In at 2.93 Å", "Te2": "1 Si at 2.55 Å, 2 Ag at 2.76 Å and 1 In at 2.97 Å"}, "lowest_mixture_of_other_formulas": [{"formula": "InSiTe3", "space_group": "P-31m", "share_of_atoms": 0.625, "formation_energy_eV_per_atom": -0.298, "structure_is_from": "the Materials Project"}, {"formula": "Ag2Te", "space_group": "P2_1/c", "share_of_atoms": 0.375, "formation_energy_eV_per_atom": -0.081, "structure_is_from": "the Materials Project"}], "energy_above_that_mixture_meV_per_atom": 106}, "notes_on_the_results": {"notes": ["Through its 4 Te, Ag shares corners with 4 Ag (Ag–Te–Ag 103 to 122°), 4 In and 4 Si. Through its 4 Te, In shares corners with 8 Ag and 4 Si. Through its 4 Te, Si shares corners with 8 Ag and 4 In.", "No lower state came from starting with parallel or opposed spins."], "on_the_method": {"known_error": "On compounds with a large volume per atom in our tests, it missed measured formation enthalpies by 0.06 eV per atom and volumes by 1.7% on average. Its competing phases and elements may have used any of our builds. Put on one zero, their energies agreed within 0.13 meV per atom in nine of ten, but about one magnetic run in fifty ended in another state."}}, "run_times": {"relaxation_and_ground_state": ["The learned potential PET-MAD, first guess at the structure, which DFT may not use (8 atoms): 12 s on 4 vCPUs (Intel Xeon).", "r²SCAN+rVV10 single point, 5 runs (8 atoms): from 19 s (45 k-points, spin-polarised) to 52 s (128 k-points, spin-polarised, light settings) on 4 vCPUs, summing to 2.4 min.", "r²SCAN+rVV10 single point, 4 runs: from 11 s (8 atoms, 432 k-points) to 19 s (16 atoms, 64 k-points, spin-polarised, light settings) on 16 vCPUs (AMD EPYC), summing to 60 s.", "r²SCAN+rVV10 relaxation (8 atoms, 144 k-points, 7 steps): 17 s on 16 vCPUs (AMD EPYC).", "r²SCAN+rVV10 single point with band energies (8 atoms, 6×6×6 k-mesh, bands at 148 k-points): 15 s on 16 vCPUs (AMD EPYC).", "r²SCAN+rVV10 single point with density of states (8 atoms, 75 k-points, 600-point k-mesh for the density of states): 16 s on 16 vCPUs (AMD EPYC).", "r²SCAN+rVV10+SOC single point with density of states (8 atoms, 75 k-points, 600-point k-mesh for the density of states): 31 s on 16 vCPUs (AMD EPYC).", "Together these used 47 vCPU-minutes."]}}